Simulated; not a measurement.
{"material": "monolayer HfSe₂ on HfSiS", "family": "contacts to monolayer semiconductors", "design": {"channel": "HfSe2", "contact": "HfSiS", "face": null}, "system": "monolayer HfSe₂ on HfSiS", "channel": "HfSe₂", "contact": "HfSiS", "contact_structure": "ZrSiS type", "contact_face": "(001)", "method": "One unstrained sheet on a slab of the contact, relaxed in r²SCAN+rVV10 by our DFT code, with 0.1 eV of Gaussian smearing, from a structure that the learned potential PET-MAD had chosen and relaxed. The free sheet's HSE06 band edges, with spin–orbit shifts from r²SCAN in VASP, are placed by the electrostatic potential at the sheet's innermost atoms. The values are the cells' weighted mean.", "check_against_measurements": {"summary": "Against published spectra of 18 monolayers on clean conductors (such as those of Bruix et al.), hole barriers were 0.20 eV off (root mean square, and 0.64 at worst), and the change from one channel to another 0.13 eV off, while three monolayer transistors' electron barriers (Xing et al. and Liu et al.) were 0.16 to 0.63 eV under the calculated ones. The change from one contact to another is much less sure: in those spectra it was 0.23 eV off, no better than predicting no change (0.20), and in devices, mostly of thicker flakes that were calculated as one sheet, it was 0.34 eV off against 0.42, a gain that rests on one laboratory's series, with only 5 of 14 large calculated changes measured at half their size or more. One more measured contact gave no result, as its relaxation didn't settle. A later comparison, with one spectrum each of MoSSe, WSSe, PtTe₂, phosphorene, arsenene and PbI₂ (such as that of Sakano et al.), was worse: their hole barriers were 0.38 eV off (0.73 for phosphorene), and a change of channel 0.41 eV, against 0.73 for predicting none. Beyond those, only the dichalcogenides of Mo and W, PtSe₂, InSe and GaSe were compared. The other properties, the metallic compounds and most of the other contacts weren't.", "properties": {"electron barrier": {"bar": "missed, with an error of 0.23 eV in a change of contact in spectra, against 0.20 for predicting no change, though it met the bar in devices and, over all the spectra, for a change of channel", "least_change_taken_as_resolved": "0.45 eV"}, "hole barrier": {"bar": "missed, with an error of 0.23 eV in a change of contact in spectra, against 0.20 for predicting no change, though it met the bar in devices and, over all the spectra, for a change of channel", "least_change_taken_as_resolved": "0.45 eV"}}, "failed": {"a barrier's change between two contacts, against spectra": "an error in a change of 0.23 eV, against a bar of 0.40 and 0.20 for predicting no change, though it beat that against devices"}}, "limits": "This is an ideal, clean and static contact to an undoped sheet, unlike a metal that is evaporated straight onto one. The free sheet's edges are moved rigidly, which leaves out the contact's screening of the gap and the mixing of their states. Barriers read from transistors can be far lower. Only pure Fe, Co and Ni have spin, and no charge density wave is looked for, though a contact's free top layer can relax into one. The sheet can shift one thin slab's work function by up to about 0.3 eV.", "definitions": "The electron barrier is the sheet's conduction edge less the Fermi level, and the hole barrier the Fermi level less its valence edge. The spacing is between the two facing planes of atoms. The work of separation parts the two without letting either relax.", "free_sheet": {"structure": "1T", "lattice_A": [3.754, 3.754], "ionisation_energy_eV": 5.908, "electron_affinity_eV": 4.772}, "values": {"electron_barrier_eV": 0.251, "hole_barrier_eV": 0.885, "work_function_of_slab_underside_eV": 4.715, "vacuum_level_change_on_adding_sheet_eV": 0.3, "rigid_work_of_separation_J_per_m2": 0.266, "spacing_between_outer_planes_A": 3.332}, "cells": [{"contact_thickness": "2 layers", "contact_strains": [0.0272, -0.0407], "area_A2": 146.49, "weight": 1, "values": {"electron_barrier_eV": 0.251, "hole_barrier_eV": 0.885, "work_function_of_slab_underside_eV": 4.715, "vacuum_level_change_on_adding_sheet_eV": 0.3, "rigid_work_of_separation_J_per_m2": 0.266, "spacing_between_outer_planes_A": 3.332}, "largest_force_eV_per_A": 0.026, "structure_from_learned_potential": {"cell_A": [[-11.263, 0.0, 0.0], [3.754, -13.006, 0.0], [0.0, 0.0, 34.756]], "symbols": ["Hf", "Se", "Se", "Hf", "Se", "Se", "Hf", "Se", "Se", "Hf", "Se", "Se", "Hf", "Se", "Se", "Hf", "Se", "Se", "Hf", "Se", "Se", "Hf", "Se", "Se", "Hf", "Se", "Se", "Hf", "Se", "Se", "Hf", "Se", "Se", "Hf", "Se", "Se", "S", "S", "S", "S", "S", "S", "S", "S", "S", "S", "S", "S", "Hf", "Hf", "Hf", "Hf", "Hf", "Hf", "Hf", "Hf", "Hf", "Hf", "Hf", "Hf", "Si", "Si", "Si", "Si", "Si", "Si", "Si", "Si", "Si", "Si", "Si", "Si", "Si", "Si", "Si", "Si", "Si", "Si", "Si", "Si", "Si", "Si", "Si", "Si", "Hf", "Hf", "Hf", "Hf", "Hf", "Hf", "Hf", "Hf", "Hf", "Hf", "Hf", "Hf", "S", "S", "S", "S", "S", "S", "S", "S", "S", "S", "S", "S", "S", "S", "S", "S", "S", "S", "S", "S", "S", "S", "S", "S", "Hf", "Hf", "Hf", "Hf", "Hf", "Hf", "Hf", "Hf", "Hf", "Hf", "Hf", "Hf", "Si", "Si", "Si", "Si", "Si", "Si", "Si", "Si", "Si", "Si", "Si", "Si", "Si", "Si", "Si", "Si", "Si", "Si", "Si", "Si", "Si", "Si", "Si", "Si", "Hf", "Hf", "Hf", "Hf", "Hf", "Hf", "Hf", "Hf", "Hf", "Hf", "Hf", "Hf", "S", "S", "S", "S", "S", "S", "S", "S", "S", "S", "S", "S"], "positions_A": [[-5.466, -11.395, 26.125], [-5.474, -9.247, 27.717], [-3.588, -10.27, 24.582], [-7.352, -8.144, 26.193], [-7.362, -5.962, 27.73], [-5.486, -7.054, 24.622], [-9.252, -4.891, 26.189], [-9.229, -2.69, 27.692], [-7.385, -3.829, 24.583], [-1.721, -11.375, 26.138], [-1.741, -9.233, 27.733], [0.172, -10.268, 24.629], [-3.609, -8.127, 26.187], [-3.635, -5.956, 27.737], [-1.724, -7.034, 24.666], [-5.504, -4.882, 26.164], [-5.502, -2.691, 27.683], [-3.621, -3.8, 24.614], [-7.366, -1.636, 26.104], [-7.354, 0.526, 27.668], [-5.482, -0.526, 24.549], [2.039, -11.387, 26.167], [2.04, -9.232, 27.743], [3.914, -10.296, 24.604], [0.148, -8.13, 26.224], [0.139, -5.948, 27.756], [2.021, -7.066, 24.662], [-1.752, -4.873, 26.206], [-1.743, -2.678, 27.712], [0.124, -3.824, 24.632], [-3.62, -1.619, 26.138], [-3.61, 0.542, 27.695], [-1.729, -0.54, 24.592], [0.142, -1.637, 26.147], [0.173, 0.535, 27.691], [2.017, -0.559, 24.546], [-6.876, -2.167, 21.284], [-3.437, -1.092, 21.286], [-0.003, 0.008, 21.287], [-5.937, -5.418, 21.287], [-2.484, -4.344, 21.275], [0.952, -3.244, 21.268], [-5.012, -8.674, 21.288], [-1.561, -7.596, 21.256], [1.877, -6.495, 21.255], [-4.07, -11.925, 21.286], [-0.636, -10.846, 21.267], [2.798, -9.746, 21.273], [-4.685, -3.256, 20.306], [-1.246, -2.167, 20.301], [-9.07, -1.08, 20.312], [-3.752, -6.507, 20.3], [-0.307, -5.419, 20.293], [-8.125, -4.333, 20.304], [-2.822, -9.76, 20.305], [0.623, -8.673, 20.292], [-7.194, -7.586, 20.299], [-5.631, -0.006, 20.312], [1.562, -11.924, 20.3], [-6.262, -10.836, 20.307], [-5.164, -1.628, 18.157], [-1.723, -0.543, 18.154], [-5.79, -12.464, 18.157], [-4.224, -4.878, 18.154], [-0.782, -3.792, 18.151], [-8.604, -2.708, 18.156], [-3.289, -8.131, 18.153], [0.154, -7.046, 18.148], [-7.666, -5.96, 18.153], [-2.351, -11.384, 18.156], [1.091, -10.299, 18.151], [-6.73, -9.213, 18.154], [-6.412, -3.792, 18.179], [-2.972, -2.709, 18.179], [0.47, -1.623, 18.179], [-5.476, -7.044, 18.178], [-2.034, -5.96, 18.175], [1.41, -4.874, 18.175], [-4.54, -10.297, 18.179], [-1.099, -9.214, 18.175], [2.345, -8.128, 18.175], [-7.354, -0.541, 18.18], [-0.159, -12.466, 18.179], [3.283, -11.379, 18.179], [-6.883, -2.168, 16.025], [-3.442, -1.084, 16.025], [0.0, 0.0, 16.025], [-5.945, -5.419, 16.025], [-2.503, -4.335, 16.025], [0.939, -3.252, 16.025], [-5.006, -8.671, 16.025], [-1.564, -7.587, 16.025], [1.877, -6.503, 16.025], [-4.067, -11.922, 16.025], [-0.626, -10.838, 16.025], [2.816, -9.754, 16.025], [-4.693, -3.252, 15.121], [-1.252, -2.168, 15.121], [-9.073, -1.084, 15.121], [-3.754, -6.503, 15.121], [-0.313, -5.419, 15.121], [-8.135, -4.335, 15.121], [-2.816, -9.754, 15.121], [0.626, -8.671, 15.121], [-7.196, -7.587, 15.121], [-5.632, 0.0, 15.121], [1.564, -11.922, 15.121], [-6.257, -10.838, 15.121], [-6.883, -2.168, 13.169], [-3.442, -1.084, 13.169], [0.0, 0.0, 13.169], [-5.945, -5.419, 13.169], [-2.503, -4.335, 13.169], [0.939, -3.252, 13.169], [-5.006, -8.671, 13.169], [-1.564, -7.587, 13.169], [1.877, -6.503, 13.169], [-4.067, -11.922, 13.169], [-0.626, -10.838, 13.169], [2.816, -9.754, 13.169], [-4.693, -3.252, 12.267], [-1.252, -2.168, 12.267], [-9.073, -1.084, 12.267], [-3.754, -6.503, 12.267], [-0.313, -5.419, 12.267], [-8.135, -4.335, 12.267], [-2.816, -9.754, 12.267], [0.626, -8.671, 12.267], [-7.196, -7.587, 12.267], [-5.632, 0.0, 12.267], [1.564, -11.922, 12.267], [-6.257, -10.838, 12.267], [-5.162, -1.626, 10.123], [-1.721, -0.542, 10.123], [-5.788, -12.464, 10.123], [-4.224, -4.877, 10.123], [-0.782, -3.793, 10.123], [-8.604, -2.71, 10.123], [-3.285, -8.129, 10.123], [0.156, -7.045, 10.123], [-7.665, -5.961, 10.123], [-2.346, -11.38, 10.123], [1.095, -10.296, 10.123], [-6.727, -9.212, 10.123], [-6.414, -3.793, 10.123], [-2.972, -2.71, 10.123], [0.469, -1.626, 10.123], [-5.475, -7.045, 10.123], [-2.034, -5.961, 10.123], [1.408, -4.877, 10.123], [-4.537, -10.296, 10.123], [-1.095, -9.212, 10.123], [2.346, -8.129, 10.123], [-7.352, -0.542, 10.123], [-0.156, -12.464, 10.123], [3.285, -11.38, 10.123], [-6.883, -2.168, 7.991], [-3.442, -1.084, 7.991], [0.0, 0.0, 7.991], [-5.945, -5.419, 7.991], [-2.503, -4.335, 7.991], [0.939, -3.252, 7.991], [-5.006, -8.671, 7.991], [-1.564, -7.587, 7.991], [1.877, -6.503, 7.991], [-4.067, -11.922, 7.991], [-0.626, -10.838, 7.991], [2.816, -9.754, 7.991], [-4.693, -3.252, 7.0], [-1.252, -2.168, 7.0], [-9.073, -1.084, 7.0], [-3.754, -6.503, 7.0], [-0.313, -5.419, 7.0], [-8.135, -4.335, 7.0], [-2.816, -9.754, 7.0], [0.626, -8.671, 7.0], [-7.196, -7.587, 7.0], [-5.632, 0.0, 7.0], [1.564, -11.922, 7.0], [-6.257, -10.838, 7.0]]}, "structure_after_dft": {"cell_A": [[-11.263, 0.0, 0.0], [3.754, -13.006, 0.0], [0.0, 0.0, 34.756]], "symbols": ["Hf", "Se", "Se", "Hf", "Se", "Se", "Hf", "Se", "Se", "Hf", "Se", "Se", "Hf", "Se", "Se", "Hf", "Se", "Se", "Hf", "Se", "Se", "Hf", "Se", "Se", "Hf", "Se", "Se", "Hf", "Se", "Se", "Hf", "Se", "Se", "Hf", "Se", "Se", "S", "S", "S", "S", "S", "S", "S", "S", "S", "S", "S", "S", "Hf", "Hf", "Hf", "Hf", "Hf", "Hf", "Hf", "Hf", "Hf", "Hf", "Hf", "Hf", "Si", "Si", "Si", "Si", "Si", "Si", "Si", "Si", "Si", "Si", "Si", "Si", "Si", "Si", "Si", "Si", "Si", "Si", "Si", "Si", "Si", "Si", "Si", "Si", "Hf", "Hf", "Hf", "Hf", "Hf", "Hf", "Hf", "Hf", "Hf", "Hf", "Hf", "Hf", "S", "S", "S", "S", "S", "S", "S", "S", "S", "S", "S", "S", "S", "S", "S", "S", "S", "S", "S", "S", "S", "S", "S", "S", "Hf", "Hf", "Hf", "Hf", "Hf", "Hf", "Hf", "Hf", "Hf", "Hf", "Hf", "Hf", "Si", "Si", "Si", "Si", "Si", "Si", "Si", "Si", "Si", "Si", "Si", "Si", "Si", "Si", "Si", "Si", "Si", "Si", "Si", "Si", "Si", "Si", "Si", "Si", "Hf", "Hf", "Hf", "Hf", "Hf", "Hf", "Hf", "Hf", "Hf", "Hf", "Hf", "Hf", "S", "S", "S", "S", "S", "S", "S", "S", "S", "S", "S", "S"], "positions_A": [[-5.475, -11.382, 26.132], [-5.474, -9.244, 27.738], [-3.591, -10.267, 24.592], [-7.354, -8.133, 26.208], [-7.358, -5.956, 27.754], [-5.483, -7.053, 24.637], [-9.244, -4.883, 26.198], [-9.231, -2.687, 27.703], [-7.378, -3.828, 24.594], [-1.723, -11.378, 26.144], [-1.736, -9.241, 27.753], [0.168, -10.262, 24.63], [-3.603, -8.126, 26.204], [-3.627, -5.955, 27.76], [-1.72, -7.039, 24.674], [-5.494, -4.876, 26.18], [-5.501, -2.686, 27.697], [-3.612, -3.809, 24.62], [-7.367, -1.628, 26.108], [-7.358, 0.528, 27.681], [-5.479, -0.529, 24.557], [2.034, -11.384, 26.167], [2.043, -9.24, 27.762], [3.91, -10.283, 24.609], [0.152, -8.13, 26.239], [0.148, -5.951, 27.778], [2.022, -7.062, 24.668], [-1.739, -4.878, 26.219], [-1.737, -2.681, 27.721], [0.131, -3.827, 24.632], [-3.614, -1.626, 26.14], [-3.609, 0.534, 27.704], [-1.729, -0.536, 24.587], [0.144, -1.632, 26.14], [0.168, 0.531, 27.7], [2.017, -0.548, 24.552], [-6.876, -2.165, 21.288], [-3.439, -1.091, 21.288], [-0.001, 0.009, 21.291], [-5.938, -5.416, 21.292], [-2.485, -4.342, 21.28], [0.953, -3.24, 21.272], [-5.011, -8.673, 21.293], [-1.561, -7.596, 21.263], [1.877, -6.491, 21.262], [-4.07, -11.924, 21.29], [-0.636, -10.848, 21.27], [2.799, -9.745, 21.28], [-4.69, -3.251, 20.295], [-1.248, -2.166, 20.291], [-9.069, -1.081, 20.296], [-3.754, -6.504, 20.29], [-0.309, -5.417, 20.281], [-8.129, -4.331, 20.29], [-2.819, -9.757, 20.29], [0.624, -8.671, 20.28], [-7.195, -7.584, 20.29], [-5.633, -0.002, 20.295], [1.563, -11.922, 20.29], [-6.258, -10.837, 20.295], [-5.162, -1.626, 18.144], [-1.72, -0.541, 18.143], [-5.788, -12.463, 18.145], [-4.223, -4.876, 18.144], [-0.78, -3.791, 18.141], [-8.602, -2.707, 18.143], [-3.286, -8.13, 18.143], [0.157, -7.044, 18.138], [-7.664, -5.959, 18.142], [-2.348, -11.382, 18.143], [1.094, -10.298, 18.14], [-6.727, -9.212, 18.144], [-6.412, -3.792, 18.172], [-2.971, -2.709, 18.172], [0.472, -1.624, 18.172], [-5.475, -7.044, 18.172], [-2.033, -5.961, 18.169], [1.411, -4.875, 18.169], [-4.538, -10.297, 18.172], [-1.097, -9.214, 18.169], [2.347, -8.128, 18.169], [-7.352, -0.541, 18.172], [-0.157, -12.465, 18.172], [3.285, -11.38, 18.172], [-6.883, -2.168, 16.001], [-3.442, -1.084, 16.001], [0.0, 0.0, 16.001], [-5.945, -5.419, 16.001], [-2.503, -4.335, 16.001], [0.939, -3.252, 16.001], [-5.006, -8.671, 16.001], [-1.564, -7.587, 16.001], [1.877, -6.503, 16.001], [-4.067, -11.922, 16.001], [-0.626, -10.838, 16.001], [2.816, -9.754, 16.001], [-4.693, -3.252, 15.109], [-1.252, -2.168, 15.109], [-9.073, -1.084, 15.109], [-3.754, -6.503, 15.109], [-0.313, -5.419, 15.109], [-8.135, -4.335, 15.109], [-2.816, -9.754, 15.109], [0.626, -8.671, 15.109], [-7.196, -7.587, 15.109], [-5.632, 0.0, 15.109], [1.564, -11.922, 15.109], [-6.257, -10.838, 15.109], [-6.883, -2.168, 13.178], [-3.442, -1.084, 13.178], [0.0, 0.0, 13.178], [-5.945, -5.419, 13.178], [-2.503, -4.335, 13.178], [0.939, -3.252, 13.178], [-5.006, -8.671, 13.178], [-1.564, -7.587, 13.178], [1.877, -6.503, 13.178], [-4.067, -11.922, 13.178], [-0.626, -10.838, 13.178], [2.816, -9.754, 13.178], [-4.693, -3.252, 12.289], [-1.252, -2.168, 12.289], [-9.073, -1.084, 12.289], [-3.754, -6.503, 12.289], [-0.313, -5.419, 12.289], [-8.135, -4.335, 12.289], [-2.816, -9.754, 12.289], [0.626, -8.671, 12.289], [-7.196, -7.587, 12.289], [-5.632, 0.0, 12.289], [1.564, -11.922, 12.289], [-6.257, -10.838, 12.289], [-5.162, -1.626, 10.13], [-1.721, -0.542, 10.13], [-5.788, -12.464, 10.13], [-4.224, -4.877, 10.13], [-0.782, -3.793, 10.13], [-8.604, -2.71, 10.13], [-3.285, -8.129, 10.13], [0.156, -7.045, 10.13], [-7.665, -5.961, 10.13], [-2.346, -11.38, 10.13], [1.095, -10.296, 10.13], [-6.727, -9.212, 10.13], [-6.414, -3.793, 10.13], [-2.972, -2.71, 10.13], [0.469, -1.626, 10.13], [-5.475, -7.045, 10.13], [-2.034, -5.961, 10.13], [1.408, -4.877, 10.13], [-4.537, -10.296, 10.13], [-1.095, -9.212, 10.13], [2.346, -8.129, 10.13], [-7.352, -0.542, 10.13], [-0.156, -12.464, 10.13], [3.285, -11.38, 10.13], [-6.883, -2.168, 7.996], [-3.442, -1.084, 7.996], [0.0, 0.0, 7.996], [-5.945, -5.419, 7.996], [-2.503, -4.335, 7.996], [0.939, -3.252, 7.996], [-5.006, -8.671, 7.996], [-1.564, -7.587, 7.996], [1.877, -6.503, 7.996], [-4.067, -11.922, 7.996], [-0.626, -10.838, 7.996], [2.816, -9.754, 7.996], [-4.693, -3.252, 6.993], [-1.252, -2.168, 6.993], [-9.073, -1.084, 6.993], [-3.754, -6.503, 6.993], [-0.313, -5.419, 6.993], [-8.135, -4.335, 6.993], [-2.816, -9.754, 6.993], [0.626, -8.671, 6.993], [-7.196, -7.587, 6.993], [-5.632, 0.0, 6.993], [1.564, -11.922, 6.993], [-6.257, -10.838, 6.993]]}}], "notes_on_the_results": {"notes": ["in the slab's own method the sheet's conduction edge lies at +0.08 eV from the Fermi level, so with 0.1 eV of smearing electrons enter that band and hold the Fermi level there; the electron barrier uses HSE06's edge with its spin–orbit shift, which lies at +0.17 eV from that one"]}, "run_times": ["starting structure from the learned potential PET-MAD (180 atoms): 78 s on 16 vCPUs (AMD EPYC).", "r²SCAN+rVV10 relaxation in our DFT code (180 atoms): 976 s on 60 vCPUs (Intel Xeon).", "r²SCAN+rVV10 single point in our DFT code (180 atoms): 464 s on 60 vCPUs (Intel Xeon).", "r²SCAN+rVV10 single points on the whole and its two parts in our DFT code (180 atoms): 857 s on 60 vCPUs (Intel Xeon)."]}